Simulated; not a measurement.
{"formula": "MgGa2TeO6", "space_group": "C2/c", "property": "Seebeck coefficient against doping and temperature", "of": {"carriers": "electrons"}, "method": {"name": "Boltzmann equation at a constant relaxation time, on r²SCAN's bands with spin–orbit coupling", "program": "The DFT code and BoltzTraP2 26.3.1", "known_error": "In our only tests with gaps over 1 eV in r²SCAN, on three oxides and TiCoSb, whose gaps reach 2.2 eV, it fell short of all 14 measured coefficients, typically by a third."}, "notes": ["BoltzTraP2 interpolated the bands from 245 k-points that symmetry leaves distinct, and misses further points near the edges by about 1 meV.", "Each mass is that of one parabolic band with as many electrons and the same conductivity or Seebeck coefficient.", "The values without an axis are for grains of all orientations side by side. In so low a symmetry the axes are the conductivity's principal ones, which are found anew at each doping and temperature.", "While one sign of carrier conducts, the coefficient depends on how the relaxation time changes with energy, and not on its length. The second set of values has scattering in proportion to the density of states, which in doped crystals missed measurements by more, nearly always falling short, and sometimes had the wrong sign.", "The highest power factor is sought among the dopings of 10¹⁷ to 10²¹ per cm³ that give the coefficient the carriers' own sign, and leave the Fermi level within 0.5 eV of the gap.", "Doping only moves the Fermi level in the static crystal's bands, which is crude at 10²¹ per cm³. Phonon drag and polarons are left out, and whether the crystal can be so doped or so heated isn't calculated.", "The remaining notes are on the crystal's structure and ground state.", "The gap in r²SCAN is typically 20 to 30% too narrow, by our tests."], "values": {"net_doping_per_cm3": [1e+18, 1e+19, 1e+20, 1e+21], "seebeck_coefficient_microvolt_per_K": {"300 K": [-541, -343, -156, -40], "600 K": [-624, -426, -232, -73], "900 K": [-670, -472, -276, -97]}, "seebeck_coefficient_with_scattering_by_density_of_states_microvolt_per_K": {"300 K": [-503, -306, -124, -12], "600 K": [-580, -382, -189, -36], "900 K": [-624, -426, -230, -59]}, "seebeck_coefficient_by_axis_microvolt_per_K": {"best conducting": {"300 K": [-541, -344, -157, -43], "600 K": [-626, -428, -234, -78], "900 K": [-674, -476, -280, -103]}, "second": {"300 K": [-533, -336, -148, -20], "600 K": [-607, -409, -214, -42], "900 K": [-645, -447, -250, -61]}, "third": {"300 K": [-577, -379, -187, -62], "600 K": [-668, -470, -274, -103], "900 K": [-715, -517, -319, -129]}}, "conductivity_over_relaxation_time_1e18_per_ohm_m_s": {"300 K": [0.028, 0.28, 2.7, 22], "600 K": [0.026, 0.26, 2.5, 21], "900 K": [0.024, 0.24, 2.3, 19]}, "conductivity_over_relaxation_time_by_axis_1e18_per_ohm_m_s": {"best conducting": {"300 K": [0.046, 0.46, 4.5, 38], "600 K": [0.043, 0.43, 4.2, 36], "900 K": [0.04, 0.4, 3.9, 34]}, "second": {"300 K": [0.032, 0.32, 3.0, 18], "600 K": [0.027, 0.27, 2.6, 16], "900 K": [0.022, 0.22, 2.1, 14]}, "third": {"300 K": [0.0063, 0.064, 0.71, 11], "600 K": [0.0081, 0.081, 0.85, 11], "900 K": [0.0091, 0.091, 0.93, 10]}}, "fermi_level_above_the_conduction_band_bottom_eV": {"300 K": [-0.1, -0.04, 0.04, 0.23], "600 K": [-0.26, -0.14, 0.0, 0.22], "900 K": [-0.43, -0.25, -0.06, 0.2]}, "conductivity_mass_in_electron_masses": {"300 K": [1.0, 1.0, 1.0, 1.3], "600 K": [1.1, 1.1, 1.1, 1.3], "900 K": [1.2, 1.2, 1.2, 1.5]}, "seebeck_mass_in_electron_masses": {"300 K": [1.4, 1.4, 1.4, 1.3], "600 K": [1.4, 1.4, 1.4, 1.3], "900 K": [1.3, 1.3, 1.3, 1.2]}, "highest_power_factor_over_relaxation_time_1e10_W_per_m_K2_s": {"300 K": 6.7, "600 K": 16, "900 K": 24}, "doping_at_that_power_factor_per_cm3": {"300 K": 1e+20, "600 K": 3e+20, "900 K": 4e+20}, "seebeck_coefficient_at_that_power_factor_microvolt_per_K": {"300 K": -145, "600 K": -152, "900 K": -168}, "gap_of_these_bands_eV": 3.41}, "structure": {"cell": {"a": 10.369, "b": 8.609, "c": 5.509, "beta": 103.03}, "sites": [["Mg", "4e", 0, 0.0926, 0.25], ["Ga", "8f", 0.2126, 0.4009, 0.2628], ["Te", "4e", 0, 0.7174, 0.25], ["O", "8f", 0.0994, 0.1075, 0.6406], ["O", "8f", 0.1173, 0.2358, 0.1021], ["O", "8f", 0.1658, 0.4303, 0.559]], "relaxed_in": "r²SCAN", "starting_structure": "a calculated one from the Alexandria database"}, "ground_state": {"method": "r²SCAN", "program": "dft", "energy_above_hull_meV_per_atom": 57, "magnetic_order": "none"}, "notes_on_the_results": {"notes": ["The bands have a gap of 3.41 eV, against a gap of 3.45 eV without spin–orbit coupling.", "Within 0.3 eV of their bottom, the conduction bands have minima at the zone-boundary point k = (1, 0, 0) (one valley). Here k is in the reciprocal axes of the conventional cell. Valleys with a barrier of under 15 meV between them count as one."]}, "run_times": {"this_property": ["r²SCAN+SOC single point with band energies, 2 runs (20 atoms, 48 k-points): 36 s (bands at 55 k-points) and 48 s (bands at 222 k-points) on 16 vCPUs.", "BoltzTraP2, band interpolation and Boltzmann transport (20 atoms, 8 bands, 245 irreducible k-points): 4 s on 4 vCPUs (AMD EPYC).", "BoltzTraP2, band interpolation and search for valleys (20 atoms, 8 bands, 245 irreducible k-points): 2 s on 4 vCPUs (AMD EPYC).", "Together these used 23 vCPU-minutes."]}}